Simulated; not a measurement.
{"series": "Capture at the levels of La_Zr in monoclinic ZrO₂", "what_changes": "the charge", "about": "These values are gathered from the members' own records, and the series may have further members that aren't given here. A pair of members is compared in the methods that have both. The methods disagree on it if two put it in opposite orders, each by more than any stated margin, and it's otherwise too close to tell if one is within that margin. Signs are counted likewise. A percentage is null where the mean size is within the margin. Agreement between methods doesn't show that they're right.", "quantities": [{"quantity": "the level above the valence band, in eV", "methods_and_checks": ["DFT, in supercells of 120 to 224 sites, with the screened hybrid HSE06, r²SCAN with 1/ε∞ of exact exchange (DD-r²SCAN), the middle-range hybrid HISS and plain r²SCAN. Each has its own band edges and its own curves, along the line between the two charges' minima. A small v is a vacancy. HSE06's levels passed their lab check, missing 55 measured ones, mostly in Si, Ge and GaN, by 0.13 eV on average (10% of the gap), while HISS's and r²SCAN's failed it. HSE06's differences within a host missed by 0.14 eV, nearly their own mean size, its only three in oxides were about 0.4 eV too shallow, and no gate oxide or silicon nitride was checked."], "members": [{"member": "(+2/+1)", "note": "Its own record has further notes. The search for starts, in HSE06 or r²SCAN, met a state well under its own lowest La_Zr(+2), at this charge or another, in which the host had rearranged further or another defect had formed. That state wasn't taken as a start. The search for starts, in HSE06 or r²SCAN, met a state well under its own lowest La_Zr(+1), at this charge or another, in which the host had rearranged further or another defect had formed. That state wasn't taken as a start.", "HSE06": 0.32, "DD-r²SCAN": 0.73, "HISS": 0.85}, {"member": "(+1/0)", "note": "Its own record has further notes. It's outside the gap in r²SCAN. The search for starts, in HSE06 or r²SCAN, met a state well under its own lowest La_Zr(+1), at this charge or another, in which the host had rearranged further or another defect had formed. That state wasn't taken as a start. The search for starts, in HSE06 or r²SCAN, met a state well under its own lowest La_Zr(0), at this charge or another, in which the host had rearranged further or another defect had formed. That state wasn't taken as a start.", "HSE06": 0.39, "DD-r²SCAN": 0.75, "HISS": 0.79}, {"member": "(0/-1)", "note": "Its own record has further notes. The search for starts, in HSE06 or r²SCAN, met a state well under its own lowest La_Zr(0), at this charge or another, in which the host had rearranged further or another defect had formed. That state wasn't taken as a start.", "HSE06": 0.77, "DD-r²SCAN": 1.14, "HISS": 1.19, "r²SCAN": 0.17}]}, {"quantity": "the mean of the two charges' relaxation energies, in eV", "methods_and_checks": ["DFT, in supercells of 120 to 224 sites, with the screened hybrid HSE06, r²SCAN with 1/ε∞ of exact exchange (DD-r²SCAN), the middle-range hybrid HISS and plain r²SCAN. Each has its own band edges and its own curves, along the line between the two charges' minima. A small v is a vacancy. These missed their lab check: 20 in HSE06, mostly in GaN, were too large by 0.17 eV on average (53% of their mean), as an offset and not a factor, though changes within a host were good to 28%."], "members": [{"member": "(+2/+1)", "note": "Its own record has further notes. HSE06's, DD-r²SCAN's and HISS's rest on an extended curve.", "HSE06": 1.17, "DD-r²SCAN": 1.23, "HISS": 1.43}, {"member": "(+1/0)", "note": "Its own record has further notes. HSE06's, DD-r²SCAN's, HISS's and r²SCAN's rest on an extended curve.", "DD-r²SCAN": 1.25, "HISS": 1.36}, {"member": "(0/-1)", "note": "Its own record has further notes. HSE06's, DD-r²SCAN's and r²SCAN's rest on an extended curve.", "HSE06": 1.34, "DD-r²SCAN": 1.41, "HISS": 1.54}]}, {"quantity": "the classical barrier to capturing an electron, in eV, where the level is in the gap and the curves give one under 2.5", "methods_and_checks": ["DFT, in supercells of 120 to 224 sites, with the screened hybrid HSE06, r²SCAN with 1/ε∞ of exact exchange (DD-r²SCAN), the middle-range hybrid HISS and plain r²SCAN. Each has its own band edges and its own curves, along the line between the two charges' minima. A small v is a vacancy. These missed their lab check: half of 16 in HSE06 were 0.12 to 2.3 eV where the measured activation energy is under 0.09, so a high one doesn't show that the real capture is slow."], "members": [{"member": "(+2/+1)", "note": "Its own record has further notes. HSE06's is over 2.5."}, {"member": "(+1/0)", "note": "Its own record has further notes. HSE06's and DD-r²SCAN's rest on an extended curve."}, {"member": "(0/-1)", "note": "Its own record has further notes."}]}, {"quantity": "the classical barrier to capturing a hole, in eV, where the level is in the gap and the curves give one under 2.5", "methods_and_checks": ["DFT, in supercells of 120 to 224 sites, with the screened hybrid HSE06, r²SCAN with 1/ε∞ of exact exchange (DD-r²SCAN), the middle-range hybrid HISS and plain r²SCAN. Each has its own band edges and its own curves, along the line between the two charges' minima. A small v is a vacancy. These missed their lab check: half of 16 in HSE06 were 0.12 to 2.3 eV where the measured activation energy is under 0.09, so a high one doesn't show that the real capture is slow."], "members": [{"member": "(+2/+1)", "note": "Its own record has further notes. HSE06's, DD-r²SCAN's and HISS's rest on an extended curve.", "DD-r²SCAN": 0.04, "HISS": 0.06}, {"member": "(+1/0)", "note": "Its own record has further notes. HSE06's, DD-r²SCAN's and HISS's rest on an extended curve.", "DD-r²SCAN": 0.02, "HISS": 0.05}, {"member": "(0/-1)", "note": "Its own record has further notes. HSE06's, DD-r²SCAN's and r²SCAN's rest on an extended curve.", "HSE06": 0.03, "DD-r²SCAN": 0.0, "HISS": 0.01}]}]}